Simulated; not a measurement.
{"formula": "As2S3", "space_group": "P2_1/c", "property": "relaxed structure and ground state", "method": {"name": "r²SCAN-L", "program": "VASP 6.6.1", "in_general": "The crystal is relaxed with density functional theory in VASP, a plane-wave PAW code, using r²SCAN-L, a meta-GGA functional that takes the density's Laplacian in place of the orbitals' kinetic energy, with spin. DFT starts from a learned potential's guess (PET-MAD or PET-OMat) where that lies near the starting structure, and from the starting structure too where the guess goes far. A few collinear magnetic orders are tried wherever a moment survives, and the relaxation keeps the starting symmetry unless such an order lowers it. All this is at 0 K, for perfectly ordered crystals, without zero-point energy, spin–orbit coupling, a Hubbard U or long-range dispersion forces. VASP gives the energies, forces and stresses, and our own optimiser moves the atoms and the cell, with the stress corrected for the finite cutoff. With moments it converges badly in VASP at these settings. In our tests on 16 small magnets a tenth of its runs failed, and only four crystals had a result after four or more hours on 16 CPUs. Four elements that it doesn't take here converged in it to energies that seem too low by over 0.1 eV per atom, and a compound could do the same.", "caveats": ["In our tests this functional took one or more elements, which it isn't run on, to energies that seem too low by over 0.1 eV per atom. A compound could do the same."]}, "structure": {"cell": {"a": 4.422, "b": 9.996, "c": 12.224, "beta": 110.76}, "sites": [["As", "4e", 0.102, 0.3114, 0.234], ["As", "4e", 0.385, 0.1779, 0.0179], ["S", "4e", 0.0421, 0.7154, 0.1207], ["S", "4e", 0.1773, 0.1115, 0.1566], ["S", "4e", 0.3814, 0.6269, 0.9016]], "relaxed_in": "r²SCAN-L", "starting_structure": "a measured one from the Crystallography Open Database", "before_relaxation": {"space_group": "P2_1/c", "cell": {"a": 4.256, "b": 9.577, "c": 12.191, "beta": 109.75}, "sites": [["As", "4e", 0.098, 0.3083, 0.2353], ["As", "4e", 0.374, 0.1788, 0.0132], ["S", "4e", 0.0634, 0.7065, 0.1223], ["S", "4e", 0.1627, 0.1028, 0.1526], ["S", "4e", 0.3934, 0.6213, 0.9015]]}}, "values": {"volume_Å3_per_atom": 25.26, "density_g_per_cm3": 3.23, "formation_energy_eV_per_atom": -0.173, "band_gap_eV": 2.11, "least_direct_gap_eV": 2.29, "magnetic_order": "none"}, "measured": ["Measured at an unlisted temperature: a = 4.256 Å, b = 9.577 Å, c = 12.191 Å and β = 109.75° (Mullen and Nowacki, Zeitschrift für Kristallographie 136, 48, 1972; COD 9008211). The relaxed volume is 8.0% larger. In the measured cell, the relaxed fractional coordinates put every atom within 0.13 Å of its measured place."], "notes_on_the_results": {"notes": ["Relaxed As₂S₃: space group P2_1/c, 20 atoms in the primitive cell, 25.26 Å³ per atom, 3.23 g/cm³", "Neighbours: As1 has 3 S (1 at 2.28, 1 at 2.29 and 1 at 2.30 Å) [AsS₃ trigonal pyramid]. As2 has 3 S (1 at 2.26, 1 at 2.29 and 1 at 2.30 Å) [AsS₃ trigonal pyramid]. S1 has 2 As at 2.30 Å (90° apart). S2 has 2 As at 2.29 Å (102° apart). S3 has 2 As at 2.26 and 2.28 Å (104° apart).", "The strongest bonds, judged by their lengths, form layers, and the shortest contact between those is S–S at 3.40 Å.", "DFT ends in this structure both from the starting structure and from a learned potential's guess.", "Formation energy: −0.173 eV per atom, from grey As (space group R-3m) and orthorhombic S₈ (space group Fddd).", "Magnetism: no moments survive from a start with parallel spins.", "Band gap (r²SCAN-L): 2.11 eV, indirect, from the zone-boundary point k = (0.5, 0, 0) to a point near k = (0.06, 0.26, −0.28). The least direct gap is 2.29 eV, at Γ. Here k is in the reciprocal axes of the conventional cell."]}, "run_times": {"this_calculation": ["VASP, r²SCAN-L single point (20 atoms, 8 k-points, spin-polarised, light settings): 7.8 min on 4 vCPUs (AMD EPYC).", "VASP, r²SCAN-L single point (20 atoms, 12 k-points, spin-polarised, light settings): 3.1 min on 16 vCPUs (AMD EPYC).", "The learned potential PET-OMat, finite-difference Hessian to precondition DFT's relaxation, 5 runs (20 atoms): 9 to 11 s each on 4 vCPUs, summing to 50 s.", "VASP, r²SCAN-L relaxation, 5 runs (20 atoms): from 6.8 min (40 k-points, 4 steps) to 17 min (8 k-points, 10 steps) on 16 vCPUs (AMD EPYC), summing to 52 min.", "VASP, r²SCAN-L single point with band energies (20 atoms, 20 k-points, bands at 145 k-points): 15 min on 16 vCPUs (AMD EPYC).", "Together these used 19 vCPU-hours."]}}